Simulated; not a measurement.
{"formula": "Ba3UN4", "space_group": "Fmm2", "property": "effective masses", "method": {"name": "r²SCAN without spin–orbit coupling or phonons, as the bare bands' conductivity masses, averaged over each edge's carriers at 300 K", "program": "The DFT code and BoltzTraP2 26.3.1"}, "notes": ["A carrier's mass is the harmonic mean over directions.", "The distance to the next band is the least at one k-point, among the states within 0.1 eV of the edge.", "In reality an actinide's 5f bands are much changed by spin–orbit coupling and by correlation, which are left out, so the figures for any edge that is made of them are only a rough guide.", "Coordinates of k are in the reciprocal axes of the conventional cell.", "The remaining notes are on the crystal's structure and ground state.", "In our tests against measurement, r²SCAN bound U₂N₃ too strongly, by 0.12 to 0.15 eV per atom, though it had UN's formation energy right.", "With spin–orbit coupling a gap in r²SCAN is usually too narrow, so it needn't be nearer the real one than the gap without."], "caution": "Some of these results are doubtful; see the notes after them.", "values": {"electron_mass_mₑ": 4.8, "electron_masses_by_direction_mₑ": {"along b": 2.8, "along a": 6.5, "along c": 9.0}, "electron_density_of_states_mass_mₑ": 8.5, "effective_density_of_conduction_states_at_300_K_per_cm3": 6.2e+20, "conduction_bottom_at": "near k = (0.26, 1, 0)", "distance_to_the_next_conduction_band_eV": 0.01, "hole_mass_mₑ": 0.82, "hole_masses_by_direction_mₑ": {"along b": 0.39, "along a": 1.3, "along c": 2.9}, "hole_density_of_states_mass_mₑ": 1.1, "effective_density_of_valence_states_at_300_K_per_cm3": 2.9e+19, "valence_top_at": "Γ", "distance_to_the_next_valence_band_eV": 0.68}, "structure": {"cell": {"a": 7.815, "b": 11.07, "c": 7.71}, "sites": [["Ba", "4a", 0, 0, 0], ["Ba", "8b", 0.25, 0.25, 0.2463], ["U", "4a", 0, 0, 0.5157], ["N", "8c", 0, 0.1817, 0.4914], ["N", "8d", 0.2028, 0, 0.6999]], "relaxed_in": "r²SCAN", "starting_structure": "a calculated one, made by putting other elements into a structure from the Materials Project or the Crystallography Open Database and relaxing it with the learned potential PET-OMat"}, "ground_state": {"method": "r²SCAN", "program": "dft", "energy_above_hull_meV_per_atom": 0, "magnetic_order": "none"}, "notes_on_the_results": {"notes": ["HSE06 puts the conduction bottom at Γ, so the electrons' masses may differ from these.", "The gap of these bands, 0.86 eV, is well under HSE06's with spin–orbit coupling, 1.73, so their edges may be other states than the real ones, or have other shapes.", "The remaining notes are on the crystal's structure and ground state.", "At its size, the gap in r²SCAN is typically 20 to 40% too narrow, by our tests, and can be under half the real one."], "on_the_method": {"known_error": "We have no test on bands as narrow as its electrons', whose masses depend strongly on the functional, and whose real carriers often hop as small polarons."}}, "run_times": {"this_property": ["r²SCAN single point with band energies, 2 runs (8 atoms, 128 k-points): 7 s (bands at 1 k-point) and 12 s (bands at 71 k-points) on 4 vCPUs (AMD EPYC).", "r²SCAN single point with band energies, 4 runs (8 atoms, 128 k-points): from 9 s (bands at 258 k-points) to 14 s (bands at 320 k-points) on 16 vCPUs, summing to 48 s.", "BoltzTraP2, band interpolation and Boltzmann transport (8 atoms, 4 bands, 581 irreducible k-points): 8 s on 4 vCPUs (AMD EPYC).", "Together these used 15 vCPU-minutes."]}}